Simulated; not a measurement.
{"formula": "K2LiCrCl6", "space_group": "P-3m1", "property": "orbital make-up of the electronic states", "method": {"name": "r²SCAN+U+rVV10 (U = 1 eV on Cr), with Löwdin's projections of the states", "program": "our DFT code", "known_error": "In our tests on eleven compounds of Cr to Ni, VASP's U, which acts on other orbitals than our DFT code's, gave the d states 1 to 9 points more of the valence edge, in one made the lowest empty state another band's, and moved the d states' centre up by up to 0.4 eV and the anion's p down by up to 0.6 in the five where those were compared, while another choice of orbitals often changes a share by 10 to 60% of itself."}, "notes": ["Our DFT code projects the states on free atoms' orbitals, made orthogonal by Löwdin's method, and our own script averages over energy, so counts and shares are approximate.", "A shell's centre is the mean energy of the middle 80% of its filled states, over all its element's atoms, and its marks are the means around their 10% and 90% points. Its count includes its share of the bonds, so a formally empty shell has one too.", "Energies are from the valence-band top, and states are counted down to −17 eV. A shell may have gaps between its marks, so its centre is a mean and needn't be a level. Weight in a distant band can pull a mark far out, and the centre too.", "The U lowers the filled states of the shell that it acts on and raises the empty ones, so these figures depend on its size.", "The shares of the highest filled and the lowest empty state are means over any states that are degenerate with them. Those within 0.3 eV can differ, since a flatter band nearby can outweigh that state.", "The rest of the states lies in shells that aren't named, such as most elements' outer s, or in no orbital, as between the atoms. Most metals' empty p shells aren't projected on, so their neighbours' counts and shares take in part of that weight.", "The remaining notes are on the crystal's structure and ground state.", "In our tests on five chlorides and bromides, the gap in r²SCAN with a U was up to 1.5 eV too narrow.", "r²SCAN+U+rVV10 can choose the wrong magnetic order, or give one to a crystal that really has none."], "structure": {"cell": {"a": 6.783, "c": 5.923}, "sites": [["K", "2d", "1/3", "2/3", 0.28], ["Li", "1a", 0, 0, 0], ["Cr", "1b", 0, 0, 0.5], ["Cl", "6i", 0.1623, 0.8377, 0.733]], "relaxed_in": "r²SCAN+U+rVV10 (U = 1 eV on Cr)", "starting_structure": "a calculated one, made by putting other elements into a structure from the Materials Project or the Crystallography Open Database and relaxing it with the learned potential PET-OMat"}, "values": {"filled_shells": {"K 3p": {"electrons_per_atom": 6.0, "centre_eV": -11.67, "lower_mark_eV": -11.7, "upper_mark_eV": -11.6}, "Cr 3d": {"electrons_per_atom": 4.5, "centre_eV": -1.85, "lower_mark_eV": -4.5, "upper_mark_eV": -0.1}, "Cl 3p": {"electrons_per_atom": 5.6, "centre_eV": -1.6, "lower_mark_eV": -3.1, "upper_mark_eV": -0.3}}, "shares_within_0.3_eV_of_the_valence_band_top_percent": {"Cl 3p": 70, "Cr 3d": 28, "the rest": 2}, "shares_within_0.3_eV_of_the_conduction_band_bottom_percent": {"Cr 3d": 61, "Cl 3p": 33, "the rest": 7}, "shares_of_the_highest_filled_state_percent": {"Cl 3p": 100}, "shares_of_the_lowest_empty_state_percent": {"Cr 3d": 63, "Cl 3p": 29, "the rest": 8}}, "ground_state": {"method": "r²SCAN+U+rVV10", "program": "our DFT code", "energy_above_hull_meV_per_atom": 0, "magnetic_order": "antiferromagnetic"}, "notes_on_the_results": {"notes": ["The highest energy at which K 3p holds most of the states is −11.62 eV, and the next band begins 7.60 eV above that."]}, "run_times": {"this_property": ["Our DFT code, r²SCAN+U+rVV10 single point with density of states (20 atoms, 5×5×5 k-mesh, 10×10×10 k-mesh for the density of states, spin-polarised): 5.5 min on 16 vCPUs (Intel Xeon)."]}}